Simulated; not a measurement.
{"formula": "La5O2NS4", "space_group": "C2/m", "property": "phonon spectrum", "method": {"name": "harmonic phonons by finite displacements in r²SCAN", "program": "The DFT code for the forces and phonopy 4.13 for the interpolation, with our own scripts for the force constants and sums", "known_error": "In our tests of r²SCAN on insulators without moments, the highest optical frequency at Γ, without any longitudinal shift, was typically 1.3% from the measured one (91 crystals) and the entropy at 298 K 1.2% (62), with nine in ten within about 6 and 4%, but one soft polar mode was 30% too low."}, "notes": ["The force constants are from frozen waves at 6 distinct wavevectors, on a superlattice that is at least 8 Å across. One 10.5 Å across wasn't run, since it might have passed our limits on one calculation's memory, time or number of runs.", "The LO–TO splitting is from Born charges and ε∞ found by perturbation theory with r²SCAN.", "The optical frequencies at Γ are without the shift of the longitudinal modes.", "On a superlattice under 10 Å across the displacements may be off by 5% or more, since it has few of the long waves on which they rest.", "The sums over the modes are given whether or not the crystal survives to each temperature, and leave out anharmonicity and thermal expansion.", "An instability between the calculated wavevectors could be missed, as could a weak one to a uniform strain.", "The Debye temperature is that of a Debye spectrum with the same mean frequency, and can lie far from the usual one, which rests on the sound waves.", "The dispersion's lines are in the reciprocal axes of the conventional cell, and run from Γ up to the wave that doubles the primitive cell. A point with * is interpolated, which is least sure for the lowest branches, and can make a real mode imaginary. At ζ = 0 the longitudinal modes have their shift for that direction. On a superlattice under 10 Å across, a low mode with * can be off by half or more, as one was in our test of HfVGe.", "Wavevectors q are in the reciprocal axes of the conventional cell.", "The remaining notes are on the crystal's structure and ground state.", "The gap in r²SCAN is typically 20 to 30% too narrow, by our tests."], "values": {"has_imaginary_modes": false, "highest_frequency_cm-1": 532, "optical_frequencies_at_gamma_cm-1": [43, 47, 56, 59, 69, 73, 78, 84, 87, 88, 89, 92, 99, 100, 102, 104, 109, 110, 117, 121, 139, 147, 161, 162, 166, 172, 173, 173, 176, 177, 182, 189, 190, 192, 192, 196, 198, 203, 212, 212, 213, 216, 218, 227, 228, 231, 240, 240, 241, 250, 251, 251, 269, 281, 285, 313, 314, 329, 359, 367, 369, 380, 382, 402, 443, 445, 474, 507, 514], "highest_longitudinal_frequency_at_gamma_cm-1": 532, "frequencies_at_zone_boundary_cm-1": {"q = (0, 0, 1/2)": [26, 26, 28, 29, 43, 46, 64, 64, 73, 78, 83, 86, 88, 88, 91, 99, 104, 104, 110, 110, 114, 115, 116, 138, 152, 160, 165, 171, 173, 174, 176, 176, 177, 189, 191, 191, 192, 192, 199, 200, 206, 212, 212, 214, 218, 219, 227, 231, 239, 240, 241, 247, 250, 252, 269, 279, 280, 285, 313, 318, 329, 359, 367, 368, 380, 382, 438, 443, 474, 478, 507, 522], "q = (1, 0, 0)": [51, 55, 55, 57, 58, 59, 64, 69, 73, 77, 81, 90, 90, 93, 97, 103, 106, 109, 110, 110, 115, 116, 122, 133, 140, 151, 157, 163, 166, 169, 169, 171, 175, 179, 182, 189, 189, 194, 195, 197, 202, 205, 209, 211, 212, 224, 228, 231, 231, 238, 241, 255, 256, 257, 270, 287, 287, 292, 311, 323, 348, 359, 364, 380, 381, 382, 401, 450, 463, 474, 522, 530], "q = (1, 0, 1/2)": [52, 52, 55, 55, 61, 62, 64, 66, 72, 77, 83, 89, 93, 95, 97, 102, 104, 109, 109, 110, 114, 118, 121, 129, 142, 148, 160, 162, 165, 169, 169, 173, 177, 177, 179, 190, 191, 194, 194, 198, 202, 205, 210, 211, 212, 225, 227, 230, 234, 235, 242, 252, 255, 260, 270, 287, 287, 291, 311, 322, 351, 359, 363, 376, 380, 382, 414, 440, 466, 475, 523, 527], "q = (1/2, 1/2, 1/2)": [76, 76, 83, 84, 85, 88, 91, 94, 97, 100, 103, 106, 108, 110, 111, 114, 117, 123, 123, 134, 144, 145, 151, 152, 159, 162, 164, 167, 169, 174, 176, 180, 183, 184, 185, 191, 195, 198, 200, 202, 206, 206, 207, 212, 215, 219, 224, 228, 228, 232, 238, 241, 256, 259, 268, 279, 294, 316, 330, 334, 334, 339, 353, 384, 387, 407, 411, 445, 459, 464, 488, 497], "q = (1/2, 1/2, 0)": [76, 76, 83, 84, 87, 90, 91, 96, 98, 100, 100, 102, 109, 109, 114, 116, 118, 120, 123, 135, 143, 149, 150, 151, 159, 163, 163, 167, 169, 174, 176, 180, 182, 185, 185, 190, 196, 196, 200, 202, 206, 207, 208, 212, 217, 218, 224, 226, 229, 232, 238, 241, 256, 258, 268, 279, 294, 316, 330, 334, 334, 339, 353, 384, 387, 407, 411, 445, 459, 464, 488, 497]}, "dispersion_cm-1": {"(ζ, 0, 0)": {"ζ = 0": [0, 0, 0, 44, 47, 56, 59, 69, 73, 78, 84, 87, 87, 89, 93, 99, 100, 102, 104, 109, 110, 118, 121, 139, 147, 161, 165, 166, 172, 173, 176, 176, 182, 184, 189, 190, 192, 192, 196, 198, 212, 212, 213, 216, 218, 227, 227, 231, 231, 240, 241, 250, 251, 251, 269, 281, 283, 285, 313, 315, 351, 359, 367, 369, 380, 382, 403, 444, 474, 487, 507, 529], "ζ = 1/2*": [29, 30, 51, 51, 52, 59, 61, 75, 75, 79, 82, 83, 85, 88, 92, 97, 103, 108, 109, 110, 111, 116, 127, 135, 140, 157, 162, 167, 169, 171, 172, 178, 178, 180, 185, 189, 191, 193, 195, 198, 205, 208, 210, 212, 212, 226, 228, 231, 234, 238, 241, 252, 253, 254, 270, 284, 286, 289, 311, 320, 347, 361, 364, 376, 380, 382, 402, 454, 467, 475, 516, 529], "ζ = 1": [51, 55, 55, 57, 58, 59, 64, 69, 73, 77, 81, 90, 90, 93, 97, 103, 106, 109, 110, 110, 115, 116, 122, 133, 140, 151, 157, 163, 166, 169, 169, 171, 175, 179, 182, 189, 189, 194, 195, 197, 202, 205, 209, 211, 212, 224, 228, 231, 231, 238, 241, 255, 256, 257, 270, 287, 287, 292, 311, 323, 348, 359, 364, 380, 381, 382, 401, 450, 463, 474, 522, 530]}, "(0, ζ, 0)": {"ζ = 0": [0, 0, 0, 43, 47, 56, 59, 69, 73, 78, 84, 87, 88, 89, 92, 99, 100, 102, 106, 109, 115, 117, 121, 139, 147, 161, 162, 166, 172, 173, 173, 177, 178, 182, 189, 190, 192, 196, 197, 198, 203, 212, 213, 216, 218, 222, 227, 228, 240, 240, 241, 242, 250, 251, 251, 274, 281, 313, 314, 329, 356, 359, 367, 369, 382, 402, 443, 445, 449, 474, 507, 514], "ζ = 1/2*": [75, 76, 82, 83, 87, 91, 93, 94, 97, 97, 101, 103, 109, 110, 113, 116, 117, 121, 123, 137, 143, 145, 149, 151, 160, 163, 163, 168, 169, 173, 177, 181, 184, 185, 186, 189, 194, 198, 200, 203, 203, 207, 207, 213, 217, 217, 223, 225, 225, 238, 238, 241, 256, 258, 266, 280, 293, 316, 331, 332, 335, 339, 353, 384, 387, 407, 410, 446, 459, 464, 488, 497], "ζ = 1": [51, 55, 55, 57, 58, 59, 64, 69, 73, 77, 81, 90, 90, 93, 97, 103, 106, 109, 110, 110, 115, 116, 122, 133, 140, 151, 157, 163, 166, 169, 169, 171, 175, 179, 182, 189, 189, 194, 195, 197, 202, 205, 209, 211, 212, 224, 228, 231, 231, 238, 241, 255, 256, 257, 270, 287, 287, 292, 311, 323, 348, 359, 364, 380, 381, 382, 401, 450, 463, 474, 522, 530]}, "(0, 0, ζ)": {"ζ = 0": [0, 0, 0, 44, 47, 56, 59, 72, 73, 78, 84, 87, 87, 89, 92, 99, 100, 102, 104, 109, 110, 117, 121, 139, 148, 161, 166, 172, 173, 173, 175, 176, 182, 189, 190, 191, 192, 192, 198, 202, 205, 212, 212, 213, 218, 219, 227, 231, 240, 240, 241, 248, 250, 251, 269, 277, 281, 285, 313, 318, 330, 359, 367, 369, 380, 382, 437, 443, 474, 478, 507, 522], "ζ = 1/4*": [14, 14, 23, 38, 40, 61, 61, 64, 73, 78, 83, 87, 88, 89, 92, 98, 102, 104, 109, 109, 110, 116, 119, 139, 150, 161, 165, 171, 173, 174, 175, 176, 180, 190, 190, 191, 191, 193, 198, 202, 206, 212, 212, 214, 218, 219, 227, 231, 239, 240, 241, 247, 250, 251, 269, 278, 281, 285, 313, 317, 330, 359, 367, 369, 380, 382, 438, 443, 474, 478, 507, 522], "ζ = 1/2": [26, 26, 28, 29, 43, 46, 64, 64, 73, 78, 83, 86, 88, 88, 91, 99, 104, 104, 110, 110, 114, 115, 116, 138, 152, 160, 165, 171, 173, 174, 176, 176, 177, 189, 191, 191, 192, 192, 199, 200, 206, 212, 212, 214, 218, 219, 227, 231, 239, 240, 241, 247, 250, 252, 269, 279, 280, 285, 313, 318, 329, 359, 367, 368, 380, 382, 438, 443, 474, 478, 507, 522]}}, "density_of_states": {"bin_width_cm-1": 40, "percent_of_modes": [1, 8, 17, 10, 19, 16, 7, 3, 6, 5, 2, 3, 3, 0]}, "mean_frequency_cm-1": 211, "mean_frequency_by_element_cm-1": {"La": 126, "O": 340, "N": 389, "S": 209}, "debye_temperature_of_the_mean_frequency_K": 405, "widest_gap_cm-1": 0, "zero_point_energy_meV_per_atom": 39.3, "vibrational_free_energy_meV_per_atom": {"50 K": 39, "100 K": 36, "200 K": 20, "298 K": -6, "600 K": -127, "1000 K": -346}, "vibrational_entropy_J_per_K_mol_atoms": {"50 K": 2.7, "100 K": 9.2, "200 K": 21.0, "298 K": 29.6, "600 K": 46.1, "1000 K": 58.6}, "isochoric_heat_capacity_J_per_K_mol_atoms": {"50 K": 5.8, "100 K": 13.4, "200 K": 20.2, "298 K": 22.5, "600 K": 24.3, "1000 K": 24.7}, "isochoric_specific_heat_at_298_K_J_per_g_K": 0.311, "mean_on_site_force_constant_N_per_m": {"La": 157, "O": 117, "N": 133, "S": 89}, "rms_displacement_along_one_axis_at_298_K_Å": {"La": 0.078, "O": 0.089, "N": 0.088, "S": 0.091}, "rms_displacement_along_one_axis_at_0_K_Å": {"La": 0.034, "O": 0.059, "N": 0.06, "S": 0.053}, "rms_displacement_by_axis_at_298_K_Å": {"La": {"a": 0.077, "b": 0.074, "c": 0.082}, "O": {"a": 0.091, "b": 0.087, "c": 0.088}, "N": {"a": 0.083, "b": 0.091, "c": 0.088}, "S": {"a": 0.088, "b": 0.089, "c": 0.094}}}, "structure": {"cell": {"a": 15.785, "b": 4.097, "c": 16.789, "beta": 101.03}, "sites": [["La", "4i", 0.0165, 0, 0.1673], ["La", "4i", 0.0777, 0, 0.5933], ["La", "4i", 0.2666, 0, 0.2064], ["La", "4i", 0.3591, 0, 0.5859], ["La", "4i", 0.3756, 0, 0.9755], ["O", "4i", 0.138, 0, 0.0964], ["O", "4i", 0.4966, 0, 0.0857], ["N", "4i", 0.0728, 0, 0.4504], ["S", "4i", 0.1786, 0, 0.9005], ["S", "4i", 0.2869, 0, 0.4057], ["S", "4i", 0.3426, 0, 0.7567], ["S", "4i", 0.453, 0, 0.2835]], "relaxed_in": "r²SCAN", "starting_structure": "a calculated one from the Materials Project"}, "ground_state": {"method": "r²SCAN", "program": "dft", "energy_above_hull_meV_per_atom": 3, "magnetic_order": "none"}, "notes_on_the_results": {"notes": ["The zone's boundary is listed only where a wave doubles the cell. The softest mode there has 79% of its kinetic energy on La and 15% on S, and moves the atoms mostly along a.", "The spectrum has no gap wider than 6 cm⁻¹."]}, "run_times": {"this_property": ["r²SCAN single point, 195 runs: from 18 s (24 atoms, 56 k-points) to 83 s (48 atoms, 28 k-points) on 16 vCPUs, summing to 2.8 h.", "r²SCAN DFPT permittivity and Born charges with their ground state (24 atoms, 40 k-points, further k-points of its own for the field's response): 41 s on 16 vCPUs (AMD EPYC).", "phonopy, phonon spectrum and thermal properties from given force constants (24 atoms): 20 s on 4 vCPUs (Intel Xeon).", "phonopy, phonon density of states from given force constants (24 atoms): 6 s on 4 vCPUs (Intel Xeon).", "phonopy, phonon dispersion from given force constants (24 atoms): 3 s on 4 vCPUs (Intel Xeon).", "Together these used 44 vCPU-hours."]}}